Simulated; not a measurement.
{"formula": "LuVO4", "space_group": "I4_1/amd", "property": "each d shell's own U and V, and the gap and moments with them", "method": {"name": "linear response for U and V, starting from the crystal as relaxed in r²SCAN", "program": "dft", "settings": {"element": "V"}, "run_in": "PBEsol+U+V", "as_run": ["The DFT code calculated U and V by linear response in PBEsol, without spin and with no atom moved, and repeated that until they were self-consistent."], "by_quantity": ["band gap: PBEsol with its own U and V"], "in_general": "U, the repulsion within a d shell, and V, that with the ligands' p shells, come from their occupations' response to shifted levels, self-consistently in PBEsol, on the ground state's structure and magnetic order. A U belongs to its functional and orbitals, here the 2+ ions'. Gaps missed measured ones by 0.7 eV on average. A 3d oxide's valence top can be falsely O p, as in LiCoO₂. The DFT code calculates the states, their responses and each U and V. Our own scripts take means, gaps and orbitals' shares from its outputs, and the middle of any V that it gives only as a range.", "caveats": ["U and V are calculated, but the orbitals on which they act were chosen here partly for giving gaps nearer to some measured ones, perhaps including this crystal's."]}, "notes": ["The DFT code calculated U and V by linear response in PBEsol, without spin and with no atom moved, and repeated that until they were self-consistent."], "structure": {"origin_choice": 2, "cell": {"a": 7.016, "c": 6.215}, "sites": [["Lu", "4a", 0, 0.75, 0.125], ["V", "4b", 0, 0.25, 0.375], ["O", "16h", 0, 0.0631, 0.1996]], "relaxed_in": "r²SCAN", "starting_structure": "a measured one from the Crystallography Open Database"}, "values": {"mean_U_by_linear_response_in_eV": 6.32, "mean_V_to_the_ligands_by_linear_response_in_eV": 1.21, "band_gap_by_PBEsol+U+V_in_eV": 3.71, "largest_moment_of_an_atom_by_PBEsol+U+V_in_μB": 0, "d_share_of_the_valence-band_top_by_PBEsol+U+V_in_%": 0}, "notes_on_the_results": {"notes": ["U: V 6.32 eV. V: V–O 1.21 eV at 1.71 Å.", "Raising the d levels of one V atom drives electrons out of its shell at 0.462 per eV with the potential held, and at 0.124 once the other electrons have responded. U is roughly the difference of those two rates' reciprocals.", "Occupations of the natural d orbitals, out of 1: V, 3.10 electrons, 0.35 × 2, 0.33, 0.27, 0.25 of each spin.", "Band gap: U and V give 3.71 eV, the same U alone gives 3.30 eV, and plain PBEsol gives 2.91 eV.", "Within 0.3 eV of the k-mesh's band edges, the valence band is 94% O p, and the conduction band 72% V d, 4% O p and 24% other orbitals. Here d is counted on the 2+ ions' orbitals, and the other orbitals are all the rest, such as s bands and the other cations' empty shells."]}, "run_times": {"this_calculation": ["PBEsol+U+V self-consistent Hubbard parameters by DFPT with ground states and bands (12 atoms, 2×2×2 k-mesh, 16-point q-mesh): 2.8 min on 16 vCPUs (Intel Xeon)."]}}